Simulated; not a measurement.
{"formula": "VO", "space_group": "Pmmn", "property": "the elastic constants, and the bulk, shear and Young's moduli, in a hybrid", "method": {"name": "small strains in a hybrid, starting from the crystal as relaxed in PBE0", "program": "dft", "run_in": "PBE0", "as_run": ["The DFT code strained the relaxed crystal in PBE0. Its stresses aren't corrected for its coarse k-mesh, since r²SCAN may not hold this insulator's state."], "by_quantity": ["elastic constant C₁₁, elastic constant C₁₂, elastic constant C₁₃, elastic constant C₃₃, elastic constant C₄₄, elastic constant C₆₆: PBE0; in the listed cell's axes, as a mean over any domains of the calculated Pmmn structure"], "in_general": "The crystal is strained slightly along each independent direction, in the hybrid that relaxed it and its own magnetic order. Each cell's atoms are relaxed on a coarse k-mesh, and r²SCAN's change of stress on a fine one corrects for that, except in a magnetic or correlated insulator, or where a strain nearly closes r²SCAN's gap. The moduli are Hill's means at 0 K. The DFT code relaxes the crystal and each strained cell's atoms, and gives the stresses. Our own scripts combine them and fit the constants.", "caveats": ["Real VO has many of both its V and its O sites empty. This is the ideal structure, with none empty."]}, "notes": ["The DFT code strained the relaxed crystal in PBE0. Its stresses aren't corrected for its coarse k-mesh, since r²SCAN may not hold this insulator's state."], "structure": {"origin_choice": 2, "cell": {"a": 3.138, "b": 4.276, "c": 2.941}, "sites": [["V", "2a", 0.25, 0.25, 0.2129], ["O", "2b", 0.25, 0.75, 0.2827]], "relaxed_in": "PBE0", "starting_structure": "a calculated one from the Materials Project"}, "values": {"bulk_modulus_in_GPa": 181, "shear_modulus_in_GPa": 104, "Young's_modulus_in_GPa": 262}, "notes_on_the_results": {"notes": ["Elastic constants in GPa (atoms relaxed under strains of about 1%, x along a and y in the plane of a and b): C₁₁ = 383, C₁₂ = 48.7, C₁₃ = 182, C₂₂ = 421, C₂₃ = 47.4, C₃₃ = 289, C₄₄ = 59.0, C₅₅ = 197, C₆₆ = 65.9.", "A polycrystal, by Hill's mean: bulk modulus 181 GPa, shear modulus 104 GPa, Young's modulus 262 GPa, Poisson's ratio 0.26."]}, "run_times": {"this_calculation": ["PBE0 relaxation in a fixed cell for the elastic constants, 7 runs (8 atoms, 90 k-points, spin-polarised): from 69 s (1 step) to 4.7 min (5 steps) on 16 vCPUs (AMD EPYC), summing to 25 min."]}}